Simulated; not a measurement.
{"formula": "Y3BiO3", "space_group": "C2/m", "property": "point defect", "of": {"defect": "Mg on Y's site", "site": ["Y", "4i", 0.1291, 0, 0.9038]}, "method": {"name": "HSE06 supercell at one k-point, with the atoms held where r²SCAN left them after a search in PBEsol, and corrected for its size", "program": "VASP 6.6.1, with our DFT code for the band gap and the permittivities, and pydefect 0.10.1 for the correction"}, "notes": ["Only the nearest neighbours are listed, so longer bonds may be left out."], "caution": "Some of these results are doubtful; see the notes after them.", "structure": {"cell": {"a": 13.114, "b": 3.897, "c": 11.737, "beta": 118.43}, "sites": [["Y", "4i", 0.1221, 0, 0.4403], ["Y", "4i", 0.1291, 0, 0.9038], ["Y", "4i", 0.3459, 0, 0.795], ["Bi", "4i", 0.3815, 0, 0.3197], ["O", "4i", 0.0623, 0, 0.1911], ["O", "4i", 0.3108, 0, 0.5922], ["O", "4i", 0.3374, 0, 0.9857]], "relaxed_in": "r²SCAN", "starting_structure": "a guess, made by putting other elements into another crystal's structure, and relaxing or resizing it with learned potentials"}, "values": {"host_band_gap_eV": 0.71, "stable_charges": [0, -1], "further_charges_may_be_stable": true, "transition_levels": [{"charges": "0/-1", "above_valence_band_eV": null, "below_conduction_band_eV": null}]}, "ground_state": {"method": "r²SCAN", "program": "our DFT code", "energy_above_hull_meV_per_atom": 36, "magnetic_order": "none"}, "notes_on_the_results": {"notes": ["Charges from +1 to −1 were calculated, in a supercell of 70 atoms whose images lie 11.7 Å apart. There, at one mean-value k-point, away from Γ, VASP relaxed ten defect structures with PBEsol, and then, with r²SCAN, the best at each charge that the defect held. A relaxation stops, often at its first step in the second functional, once it is predicted to gain under 4 meV more in the first or 8 meV in the second, and that gain is counted. One that runs out of steps may have up to 50 meV left. The size correction (after Kumagai and Oba) uses a static permittivity of 21 to 29 by axis. Of three sites it is on the one that is lowest at a charge of −1, by 0.20 and 0.48 eV in PBEsol. Its other charges were started only there, and on another site its levels may differ.", "VASP then ran HSE06 on two of the defect's structures and on the perfect cell, with the atoms held. Those are the states that were stable in r²SCAN or might become so, and the hybrid hasn't tested any other charge. The valence-band top is the perfect cell's highest level, moved by r²SCAN's step from its k-point to the true top, and the gap of 0.7 eV is HSE06's by our DFT code. These values leave out spin–orbit coupling, which hardly changes the ground state's gap.", "As the Fermi level rises through the gap, the defect's charge goes from 0 to −1. (0/−1) isn't settled: at a charge of 0, not every starting structure settled in the search for a distortion that traps its hole. It isn't known whether the defect can turn positive.", "Counting from the valence-band top, the study from r²SCAN's energies, in the same gap, has (0/−1) not settled.", "At a charge of −1, it has 3 O at 1.98 to 2.16 Å, where Y had 4 O at 2.21 to 2.43 Å (of which 1 O is now 3.56 Å away), and lies 0.3 Å off the site, and one O atom has moved 0.9 Å away from the defect's site.", "In HSE06 some of the charge is in a band at a charge of 0, so that state is left out.", "These further numbers aren't settled. A state at a charge of 0 isn't counted, since some of the charge is in a band. If it is counted, then by HSE06's own states, at 0 and −1, (0/−1) lies 0.14 eV above the valence-band top. The energy of so spread a hole depends on the cell. At its one k-point, the perfect crystal's highest filled level lies 0.13 eV below the valence-band top, and the hole gains up to 0.10 eV by exchange with itself.", "The remaining notes are on the crystal's structure and ground state.", "In r²SCAN, a gap as narrow as this crystal's is often half the real one, or less."], "on_the_method": {"known_error": "Only two deep acceptors' levels were checked, which were 0.06 and 0.13 eV deeper than measured."}}, "run_times": {"this_property": ["Our DFT code, r²SCAN single point (14 atoms, 36 k-points): 9 s on 4 vCPUs (AMD EPYC).", "Our DFT code, HSE06 single point with band energies, 2 runs (14 atoms, 81 k-points): 3.1 min (bands at 3 k-points) and 4.1 min (bands at 1 k-point) on 16 vCPUs (AMD EPYC).", "Our DFT code, r²SCAN single point with band energies (14 atoms, 100 k-points, bands at 4 k-points): 19 s on 4 vCPUs (AMD EPYC).", "Our DFT code, r²SCAN DFPT Γ-point phonons, permittivity and Born charges with their ground state (14 atoms, 108 k-points, 192-point k-mesh for the density and further k-points of its own for the field's response): 4.4 min on 16 vCPUs (AMD EPYC).", "pydefect, finite-size charge corrections, 10 runs: 2 to 3 s each on 4 vCPUs, summing to 27 s.", "Its runs, timed or not, include those on the perfect crystal, and the semilocal search for the defect's structures."]}}